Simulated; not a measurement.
{"formula": "CdZn2O3", "space_group": "Cc", "property": "Seebeck coefficient against doping and temperature", "of": {"carriers": "holes"}, "method": {"name": "Boltzmann equation at a constant relaxation time, on r²SCAN's bands with spin–orbit coupling", "program": "The DFT code and BoltzTraP2 26.3.1", "known_error": "In our tests on 18 doped crystals with gaps under 1 eV in r²SCAN, it missed 76 measured coefficients by 24 μV/K in the median, and nine in ten by under 100."}, "notes": ["BoltzTraP2 interpolated the bands from 291 k-points that symmetry leaves distinct, and misses further points near the edges by about 1 meV.", "The undoped values hang on the gap, and the coefficient above all on the assumption that electrons and holes have the same relaxation time. At 300 K they hold only for a perfect crystal, since a real one's defects can outnumber so few carriers. At 300 K the coefficient can be tens of μV/K off, since the sums count no state over 18 kT from the Fermi level.", "Each mass is that of one parabolic band with as many holes and the same conductivity or Seebeck coefficient. Those are of the holes alone, and count the undoped crystal's own among them.", "The values without an axis are for grains of all orientations side by side. In so low a symmetry the axes are the conductivity's principal ones, which are found anew at each doping and temperature.", "While one sign of carrier conducts, the coefficient depends on how the relaxation time changes with energy, and not on its length. The second set of values has scattering in proportion to the density of states, which in doped crystals missed measurements by more, nearly always falling short, and sometimes had the wrong sign.", "Doping only moves the Fermi level in the static crystal's bands, which is crude at 10²¹ per cm³. Phonon drag and polarons are left out, and whether the crystal can be so doped or so heated isn't calculated.", "The remaining notes are on the crystal's structure and ground state.", "The gap of an oxide of Zn, Cd, In or tetravalent Sn in r²SCAN is often half the real one."], "caution": "Some of these results are doubtful; see the notes after them.", "structure": {"cell": {"a": 5.761, "b": 10.081, "c": 5.713, "beta": 108.58}, "sites": [["Cd", "4a", 0, 0.0876, 0], ["Zn", "4a", 0.0004, 0.4176, 0.0068], ["Zn", "4a", 0.0017, 0.2558, 0.508], ["O", "4a", 0.0987, 0.4189, 0.3716], ["O", "4a", 0.1405, 0.2671, 0.8741], ["O", "4a", 0.1429, 0.0986, 0.403]], "relaxed_in": "r²SCAN", "starting_structure": "a calculated one from the Alexandria database"}, "values": {"net_doping_per_cm3": [1e+18, 1e+19, 1e+20, 1e+21], "seebeck_coefficient_microvolt_per_K": {"300 K": [656, 459, 272, 111], "600 K": [422, 558, 366, 180], "900 K": [-204, 282, 408, 220]}, "seebeck_coefficient_with_scattering_by_density_of_states_microvolt_per_K": {"300 K": [520, 327, 170, 76], "600 K": [-535, 114, 285, 132], "900 K": [-275, -371, -1, 166]}, "seebeck_coefficient_by_axis_microvolt_per_K": {"best conducting": {"300 K": [635, 439, 256, 107], "600 K": [438, 550, 358, 176], "900 K": [-196, 294, 406, 220]}, "second": {"300 K": [665, 468, 279, 112], "600 K": [416, 560, 368, 180], "900 K": [-207, 276, 408, 218]}, "third": {"300 K": [676, 479, 287, 115], "600 K": [410, 566, 373, 183], "900 K": [-209, 276, 413, 223]}}, "conductivity_over_relaxation_time_1e18_per_ohm_m_s": {"300 K": [0.015, 0.15, 1.5, 15], "600 K": [0.021, 0.15, 1.5, 15], "900 K": [0.29, 0.22, 1.5, 15]}, "conductivity_over_relaxation_time_by_axis_1e18_per_ohm_m_s": {"best conducting": {"300 K": [0.019, 0.19, 1.8, 17], "600 K": [0.023, 0.17, 1.7, 16], "900 K": [0.3, 0.24, 1.6, 16]}, "second": {"300 K": [0.014, 0.14, 1.4, 15], "600 K": [0.02, 0.15, 1.5, 15], "900 K": [0.29, 0.22, 1.4, 14]}, "third": {"300 K": [0.012, 0.12, 1.3, 14], "600 K": [0.019, 0.14, 1.4, 14], "900 K": [0.28, 0.21, 1.4, 14]}}, "undoped_seebeck_coefficient_microvolt_per_K": {"300 K": -802, "600 K": -367, "900 K": -234}, "undoped_seebeck_coefficient_with_scattering_by_density_of_states_microvolt_per_K": {"300 K": -888, "600 K": -411, "900 K": -257}, "undoped_seebeck_coefficient_by_axis_microvolt_per_K": {"best conducting": {"300 K": -770, "600 K": -358, "900 K": -228}, "second": {"300 K": -813, "600 K": -370, "900 K": -236}, "third": {"300 K": -826, "600 K": -373, "900 K": -238}}, "undoped_conductivity_over_relaxation_time_1e18_per_ohm_m_s": {"300 K": 4.7e-05, "600 K": 0.032, "900 K": 0.35}, "undoped_conductivity_over_relaxation_time_by_axis_1e18_per_ohm_m_s": {"best conducting": {"300 K": 4.9e-05, "600 K": 0.033, "900 K": 0.36}, "second": {"300 K": 4.7e-05, "600 K": 0.032, "900 K": 0.35}, "third": {"300 K": 4.5e-05, "600 K": 0.031, "900 K": 0.34}}, "undoped_carriers_of_each_sign_per_cm3": {"300 K": 210000000000000.0, "600 K": 1.7e+17, "900 K": 2.1e+18}, "fermi_level_below_the_valence_band_top_eV": {"300 K": [-0.11, -0.05, 0.01, 0.11], "600 K": [-0.3, -0.18, -0.06, 0.09], "900 K": [-0.44, -0.33, -0.15, 0.05]}, "conductivity_mass_in_electron_masses": {"300 K": [1.9, 1.9, 1.9, 1.8], "600 K": [1.9, 1.9, 1.9, 1.9], "900 K": [1.9, 1.9, 1.9, 1.9]}, "seebeck_mass_in_electron_masses": {"300 K": [3.5, 3.5, 3.8, 4.1], "600 K": [4.0, 4.0, 4.0, 4.0], "900 K": [3.9, 3.9, 3.9, 3.8]}, "highest_power_factor_over_relaxation_time_1e10_W_per_m_K2_s": {"300 K": 19, "600 K": 49, "900 K": 71}, "doping_at_that_power_factor_per_cm3": {"300 K": 9e+20, "600 K": 1e+21, "900 K": 1e+21}, "seebeck_coefficient_at_that_power_factor_microvolt_per_K": {"300 K": 121, "600 K": 180, "900 K": 220}, "gap_of_these_bands_eV": 0.55}, "ground_state": {"method": "r²SCAN", "program": "dft", "energy_above_hull_meV_per_atom": 47, "magnetic_order": "none"}, "notes_on_the_results": {"notes": ["The undoped crystal's own electrons and holes change the coefficient by 10 μV/K or more up to 10¹⁸ per cm³ at 600 K and up to 10¹⁹ at 900 K, and the second set's often at heavier doping and lower temperature too. Those values, of which some even have their sign reversed, hang on the gap, and on giving electrons and holes the same relaxation time. r²SCAN usually makes a gap too narrow. HSE06 gives these bands a gap of 1.72 eV.", "The bands have a gap of 0.55 eV, against a gap of 0.57 eV without spin–orbit coupling.", "Within 0.3 eV of their top, the valence bands have maxima at Γ (one valley) and at Γ (one valley, shared by 2 bands, 0.04 eV lower).", "The highest power factor is sought among the dopings of 10¹⁷ to 10²¹ per cm³ that give the coefficient the carriers' own sign, and leave the Fermi level within 0.5 eV of the gap. At 600 and 900 K it is still rising at one of those limits."]}, "run_times": {"this_property": ["r²SCAN+SOC single point with band energies, 4 runs (12 atoms, 5×5×5 k-mesh): from 23 s (bands at 5 k-points) to 53 s (bands at 186 k-points) on 16 vCPUs (AMD EPYC), summing to 2.3 min.", "BoltzTraP2, band interpolation and Boltzmann transport (12 atoms, 16 bands, 291 irreducible k-points): 52 s on 4 vCPUs (AMD EPYC).", "BoltzTraP2, band interpolation and search for valleys (12 atoms, 16 bands, 291 irreducible k-points): 35 s on 4 vCPUs (AMD EPYC).", "Together these used 43 vCPU-minutes."]}}